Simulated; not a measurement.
{"formula": "HfTiRh2", "space_group": "Cmcm", "property": "optical response and colour of a metal", "method": {"name": "r²SCAN", "program": "dft", "known_error": "In our tests on 21 metals, its reflectance near 633 nm missed the measured one by 4 percentage points in the median, but by 19 to 28 in copper, TiN and AuAl₂, and in an earlier test by 38 in VN."}, "notes": ["The spectrum is that of independent particles, without local fields or spin–orbit coupling. The free electrons' damping isn't calculated, but taken as 0.1 eV. The transitions between bands are smeared by 0.1 eV, and their lifetimes, which would smooth peaks and dips, are left out.", "A reflectance is a flat surface's at normal incidence, and the colour is that of its mirror reflection in daylight. They and ε are means over polarisations. The film is free-standing and has that mean ε, and the sunlight is AM1.5G. The sphere is far smaller than the wavelength, and a value for a range is a mean over photon energy. The dip is the lowest clear local minimum from 390 to 750 nm, and its place is only rough.", "The lowest plasmon is taken as the first energy at which ε₁ rises through zero with an ε₂ under 2, or under 5 if that zero is sharp. The strongest peak of energy loss can lie far higher. Over 8 eV ε₁ often grazes zero, so the plasmon can be many eV wide, and another zero could have counted. Its energy hasn't been tested against measurement."], "values": {"unscreened_plasma_energy_of_free_electrons_eV": 4.47, "least_unscreened_plasma_energy_over_polarisations_eV": 4.0, "polarisation_of_plasmon_and_onset": "along c", "lowest_plasmon_eV": 11.77, "interband_onset_eV": null, "reflectance_percent": {"450 nm": 43, "550 nm": 49, "633 nm": 51, "650 nm": 52}, "permittivity_at_633_nm": {"ε1": 0.11, "ε2": 17}, "dip_in_reflectance": {"wavelength_nm": 420, "reflectance_percent": 42}, "interband_ε2": {"0.5 eV": 52, "0.75 eV": 48, "1 eV": 45, "1.25 eV": 28, "1.5 eV": 22, "2 eV": 17, "3 eV": 13, "5 eV": 14}, "colour_CIELAB": {"L*": 75, "a*": 1, "b*": 6, "C*": 6}, "sunlight_absorbed_by_an_opaque_piece_percent": 42, "daylight_through_a_10_nm_film_percent": 28, "width_of_hyperbolic_range_eV": 0.0, "absorption_of_a_small_sphere_in_water_um2_per_um3": {"400 to 700 nm": 14, "700 to 1350 nm": 5.5}, "mean_interband_ε2_from_800_to_2500_nm": 38}, "structure": {"cell": {"a": 5.98, "b": 9.607, "c": 4.478}, "sites": [["Hf", "4c", 0, 0.1407, 0.25], ["Ti", "4c", 0, 0.6277, 0.25], ["Rh", "8g", 0.2439, 0.3969, 0.25]], "relaxed_in": "r²SCAN", "starting_structure": "a calculated one from the Alexandria database"}, "ground_state": {"method": "r²SCAN", "program": "dft", "energy_above_hull_meV_per_atom": 67, "magnetic_order": "none"}, "notes_on_the_results": {"notes": ["The free electrons' plasma energy is 4.47 eV (4.3 along a, 4.0 along b and 5.0 along c). The plasmon is given for light polarised along c, where the crystal conducts best. That polarisation's ε₁ first rises through zero at 2.39 eV, but with an ε₂ of 14 that is too damped to count as a plasmon. The lowest zero that is sharp, or has little loss, is the plasmon at 11.77 eV.", "Up to 8 eV, the mean ε₂ of the transitions between bands has a local peak of 18 at 3.6 eV. For light polarised along c, the ε₂ of the transitions between bands is already over 1 at 0.3 eV, the lowest energy that is looked at, so no onset is given. A clear window, in which it stays under 1 just above the plasmon, is looked for only where the plasmon lies under 5 eV.", "At 633 nm, by axis, ε is −0.92 + 18i along a, 1.7 + 15i along b and −0.49 + 17i along c. Depending on the polarisation, it reflects 53% along a, 47% along b and 52% along c, a contrast of 6 points.", "The absorption of a small sphere of it in water has no strong, clear peak between 0.5 and 5 eV, but rises to 39 μm² per μm³ by 5 eV. The sphere's plasmon needs ε₁ near −3.5 and a small ε₂.", "From 3.69 eV to 4.61 eV, ε₁ is negative for one polarisation and positive for another, and that is the widest of several such stretches. But to count as hyperbolic it has to be larger in size than ε₂ in both, and no such range is 0.05 eV wide. Within that stretch it comes nearest at 4.40 eV, where ε is −3.6 + 12i along a, 2.9 + 16i along b and 0.37 + 18i along c."]}, "run_times": {"this_property": ["r²SCAN single point with independent-particle optics (8 atoms, 504 k-points, 252-point k-mesh for the optics, 154 bands, k·p interpolation between the k-points): 2.4 min on 4 vCPUs (Intel Xeon)."]}}